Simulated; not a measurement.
{"series": "The ions of WClBrₙ, in the gas", "what_changes": "the number of Br ligands, n", "about": "These values are gathered from the members' own records, and the series may have further members that aren't given here. A pair of members is compared in the methods that have both. The methods disagree on it if two put it in opposite orders, each by more than any stated margin, and it's otherwise too close to tell if one is within that margin. Signs are counted likewise. A percentage is null where the mean size is within the margin. Agreement between methods doesn't show that they're right.", "quantities": [{"quantity": "the vertical ionisation energy, in eV", "methods_and_checks": ["Single points in PySCF, in a triple-zeta basis with diffuse functions (quadruple zeta for CCSD(T)), on ωB97X-D3(BJ) structures, with a shared spin–orbit shift and, unless the value is vertical, zero-point energy. A member may never have been made. The check that follows covers only the members that are marked as within it. On 24 measured vertical ionisation energies of transition metals' compounds (d⁰ and d¹⁰ halides and oxides, metallocenes and two carbonyls), ωB97M-V is off by a mean of 0.22 eV (2.3%), which passes the limit of 5% that was set beforehand, as do its trends."], "members": [{"member": "WCl", "note": "The spin–orbit shift, which is only rough for a transition metal's ions, is 0.10 eV for this value.", "ωB97M-V": 8.08, "PBE0-D3(BJ)": 8.16, "r²SCAN-D4": 8.16, "B2GP-PLYP-D3(BJ)": 8.02, "CCSD(T)": 8.07}, {"member": "WClBr", "note": "The triplet of WClBr lies too close to its quintet to be sure of its spin.", "ωB97M-V": 8.23, "PBE0-D3(BJ)": 8.18, "r²SCAN-D4": 8.05, "B2GP-PLYP-D3(BJ)": 8.05, "CCSD(T)": 8.11}, {"member": "WClBr2", "ωB97M-V": 8.36, "PBE0-D3(BJ)": 8.23, "r²SCAN-D4": 8.04, "B2GP-PLYP-D3(BJ)": 8.09, "CCSD(T)": 8.2}, {"member": "WClBr3", "ωB97M-V": 8.25, "PBE0-D3(BJ)": 8.04, "r²SCAN-D4": 7.88, "B2GP-PLYP-D3(BJ)": 7.81, "CCSD(T)": 7.98}, {"member": "WClBr4", "note": "ωB97M-V is 0.38 eV from CCSD(T) for this value, so the main value is unsure.", "ωB97M-V": 8.74, "PBE0-D3(BJ)": 8.37, "r²SCAN-D4": 8.11, "B2GP-PLYP-D3(BJ)": 8.09, "CCSD(T)": 8.36}], "agreement": {"margin": 0.05, "all methods": {"on_each_member's_sign": {"agree": 5, "disagree": 0}, "on_each_pair's_order": {"agree": 2, "disagree": 3, "too_close_to_tell": 5}}, "PBE0-D3(BJ) against ωB97M-V": {"on_each_member's_sign": {"agree": 5, "disagree": 0}, "on_each_pair's_order": {"agree": 6, "disagree": 1, "too_close_to_tell": 3}, "mean_difference": -0.136, "mean_absolute_difference_as_percent_of_the_mean_size": 2.0, "mean_absolute_difference_in_changes_between_members_as_percent_of_their_mean_size": 73.1}, "r²SCAN-D4 against ωB97M-V": {"on_each_member's_sign": {"agree": 5, "disagree": 0}, "on_each_pair's_order": {"agree": 4, "disagree": 3, "too_close_to_tell": 3}, "mean_difference": -0.284, "mean_absolute_difference_as_percent_of_the_mean_size": 3.8, "mean_absolute_difference_in_changes_between_members_as_percent_of_their_mean_size": 111.0}, "B2GP-PLYP-D3(BJ) against ωB97M-V": {"on_each_member's_sign": {"agree": 5, "disagree": 0}, "on_each_pair's_order": {"agree": 4, "disagree": 1, "too_close_to_tell": 5}, "mean_difference": -0.32, "mean_absolute_difference_as_percent_of_the_mean_size": 3.8, "mean_absolute_difference_in_changes_between_members_as_percent_of_their_mean_size": 99.3}, "CCSD(T) against ωB97M-V": {"on_each_member's_sign": {"agree": 5, "disagree": 0}, "on_each_pair's_order": {"agree": 7, "disagree": 1, "too_close_to_tell": 2}, "mean_difference": -0.188, "mean_absolute_difference_as_percent_of_the_mean_size": 2.3, "mean_absolute_difference_in_changes_between_members_as_percent_of_their_mean_size": 61.4}}}, {"quantity": "the adiabatic ionisation energy, in eV", "methods_and_checks": ["Single points in PySCF, in a triple-zeta basis with diffuse functions (quadruple zeta for CCSD(T)), on ωB97X-D3(BJ) structures, with a shared spin–orbit shift and, unless the value is vertical, zero-point energy. A member may never have been made. Each ion has the lowest form that any start reached. Other isomers weren't searched for, and may lie lower. The check that follows covers only the members that are marked as within it. On 23 measured adiabatic ionisation energies of transition metals' compounds (small oxides, carbonyls, Cp compounds and three monofluorides), ωB97M-V is off by a mean of 0.22 eV (2.9%), which passes the limit of 5% that was set beforehand, as do its trends."], "members": [{"member": "WCl", "note": "The spin–orbit shift, which is only rough for a transition metal's ions, is 0.11 eV for this value.", "ωB97M-V": 7.91, "PBE0-D3(BJ)": 7.97, "r²SCAN-D4": 7.98, "B2GP-PLYP-D3(BJ)": 7.84, "CCSD(T)": 7.91}, {"member": "WClBr", "note": "The triplet of WClBr lies too close to its quintet to be sure of its spin.", "ωB97M-V": 7.99, "PBE0-D3(BJ)": 7.94, "r²SCAN-D4": 7.83, "B2GP-PLYP-D3(BJ)": 7.83, "CCSD(T)": 7.91}, {"member": "WClBr2", "note": "The singlet of WClBr2⁺ lies too close to its triplet to be sure of its spin.", "ωB97M-V": 8.15, "PBE0-D3(BJ)": 8.03, "r²SCAN-D4": 7.87, "B2GP-PLYP-D3(BJ)": 7.91, "CCSD(T)": 8.06}, {"member": "WClBr3", "ωB97M-V": 8.05, "PBE0-D3(BJ)": 7.85, "r²SCAN-D4": 7.73, "B2GP-PLYP-D3(BJ)": 7.68, "CCSD(T)": 7.88}, {"member": "WClBr4", "ωB97M-V": 8.58, "PBE0-D3(BJ)": 8.25, "r²SCAN-D4": 8.04, "B2GP-PLYP-D3(BJ)": 8.03, "CCSD(T)": 8.32}], "agreement": {"margin": 0.05, "all methods": {"on_each_member's_sign": {"agree": 5, "disagree": 0}, "on_each_pair's_order": {"agree": 5, "disagree": 4, "too_close_to_tell": 1}}, "PBE0-D3(BJ) against ωB97M-V": {"on_each_member's_sign": {"agree": 5, "disagree": 0}, "on_each_pair's_order": {"agree": 7, "disagree": 2, "too_close_to_tell": 1}, "mean_difference": -0.128, "mean_absolute_difference_as_percent_of_the_mean_size": 1.9, "mean_absolute_difference_in_changes_between_members_as_percent_of_their_mean_size": 62.0}, "r²SCAN-D4 against ωB97M-V": {"on_each_member's_sign": {"agree": 5, "disagree": 0}, "on_each_pair's_order": {"agree": 5, "disagree": 4, "too_close_to_tell": 1}, "mean_difference": -0.246, "mean_absolute_difference_as_percent_of_the_mean_size": 3.4, "mean_absolute_difference_in_changes_between_members_as_percent_of_their_mean_size": 92.0}, "B2GP-PLYP-D3(BJ) against ωB97M-V": {"on_each_member's_sign": {"agree": 5, "disagree": 0}, "on_each_pair's_order": {"agree": 7, "disagree": 2, "too_close_to_tell": 1}, "mean_difference": -0.278, "mean_absolute_difference_as_percent_of_the_mean_size": 3.4, "mean_absolute_difference_in_changes_between_members_as_percent_of_their_mean_size": 78.0}, "CCSD(T) against ωB97M-V": {"on_each_member's_sign": {"agree": 5, "disagree": 0}, "on_each_pair's_order": {"agree": 7, "disagree": 0, "too_close_to_tell": 3}, "mean_difference": -0.12, "mean_absolute_difference_as_percent_of_the_mean_size": 1.5, "mean_absolute_difference_in_changes_between_members_as_percent_of_their_mean_size": 40.7}}}, {"quantity": "the adiabatic electron affinity, in eV", "methods_and_checks": ["Single points in PySCF, in a triple-zeta basis with diffuse functions (quadruple zeta for CCSD(T)), on ωB97X-D3(BJ) structures, with a shared spin–orbit shift and, unless the value is vertical, zero-point energy. A member may never have been made. Each ion has the lowest form that any start reached. Other isomers weren't searched for, and may lie lower. The check that follows covers only the members that are marked as within it. On 36 measured adiabatic electron affinities of transition metals' compounds (mostly oxides and carbonyls, with only two halides), ωB97M-V is off by a mean of 0.20 eV (9.8%), which passes the limit of 12% that was set beforehand, as do its trends."], "members": [{"member": "WCl", "note": "The spin–orbit shift, which is only rough for a transition metal's ions, is 0.25 eV for this value.", "ωB97M-V": 1.68, "PBE0-D3(BJ)": 1.35, "r²SCAN-D4": 1.28, "B2GP-PLYP-D3(BJ)": 1.55, "CCSD(T)": 1.67}, {"member": "WClBr", "note": "With the spin–orbit shift, which the relaxation lacks, the relaxed WClBr⁻ is 0.06 eV higher than at the neutral's structure, so it may not be the lowest form. The triplet of WClBr lies too close to its quintet to be sure of its spin. Its own record has more doubts.", "ωB97M-V": 1.88, "PBE0-D3(BJ)": 1.94, "r²SCAN-D4": 1.89, "B2GP-PLYP-D3(BJ)": 1.85, "CCSD(T)": 1.97}, {"member": "WClBr2", "ωB97M-V": 2.04, "PBE0-D3(BJ)": 1.96, "r²SCAN-D4": 1.89, "B2GP-PLYP-D3(BJ)": 1.9, "CCSD(T)": 2.03}, {"member": "WClBr3", "ωB97M-V": 2.43, "PBE0-D3(BJ)": 2.23, "r²SCAN-D4": 2.06, "B2GP-PLYP-D3(BJ)": 2.16, "CCSD(T)": 2.36}, {"member": "WClBr4", "ωB97M-V": 3.71, "PBE0-D3(BJ)": 3.4, "r²SCAN-D4": 3.23, "B2GP-PLYP-D3(BJ)": 3.3, "CCSD(T)": 3.56}], "agreement": {"margin": 0.05, "all methods": {"on_each_member's_sign": {"agree": 5, "disagree": 0}, "on_each_pair's_order": {"agree": 9, "disagree": 0, "too_close_to_tell": 1}}, "PBE0-D3(BJ) against ωB97M-V": {"on_each_member's_sign": {"agree": 5, "disagree": 0}, "on_each_pair's_order": {"agree": 9, "disagree": 0, "too_close_to_tell": 1}, "mean_difference": -0.172, "mean_absolute_difference_as_percent_of_the_mean_size": 8.3, "mean_absolute_difference_in_changes_between_members_as_percent_of_their_mean_size": 21.9}, "r²SCAN-D4 against ωB97M-V": {"on_each_member's_sign": {"agree": 5, "disagree": 0}, "on_each_pair's_order": {"agree": 9, "disagree": 0, "too_close_to_tell": 1}, "mean_difference": -0.278, "mean_absolute_difference_as_percent_of_the_mean_size": 12.0, "mean_absolute_difference_in_changes_between_members_as_percent_of_their_mean_size": 26.7}, "B2GP-PLYP-D3(BJ) against ωB97M-V": {"on_each_member's_sign": {"agree": 5, "disagree": 0}, "on_each_pair's_order": {"agree": 9, "disagree": 0, "too_close_to_tell": 1}, "mean_difference": -0.196, "mean_absolute_difference_as_percent_of_the_mean_size": 8.3, "mean_absolute_difference_in_changes_between_members_as_percent_of_their_mean_size": 19.5}, "CCSD(T) against ωB97M-V": {"on_each_member's_sign": {"agree": 5, "disagree": 0}, "on_each_pair's_order": {"agree": 10, "disagree": 0}, "mean_difference": -0.03, "mean_absolute_difference_as_percent_of_the_mean_size": 2.8, "mean_absolute_difference_in_changes_between_members_as_percent_of_their_mean_size": 11.7}}}, {"quantity": "the peak of the total cross section for ionisation by electrons, in Å²", "methods_and_checks": ["The binary-encounter-Bethe (BEB) model, on PySCF's Hartree–Fock orbitals with its threshold moved to DFT's ionisation energy, or on G₀W₀'s levels from ωB97X-D3(BJ). Both have core potentials beyond Ne. On 1 measured peak cross section of a transition metal's compound, BEB on Hartree–Fock's levels is off by 0.30 Å² (2.0%), but that is too few to judge."], "members": [{"member": "WCl", "BEB on Hartree–Fock's levels": 9.63, "BEB on G₀W₀'s levels": 10.7}, {"member": "WClBr", "note": "The triplet of WClBr lies too close to its quintet to be sure of its spin.", "BEB on Hartree–Fock's levels": 12.1, "BEB on G₀W₀'s levels": 13.9}, {"member": "WClBr2", "BEB on Hartree–Fock's levels": 15.0, "BEB on G₀W₀'s levels": 17.4}, {"member": "WClBr3", "BEB on Hartree–Fock's levels": 18.5, "BEB on G₀W₀'s levels": 21.4}, {"member": "WClBr4", "BEB on Hartree–Fock's levels": 22.0, "BEB on G₀W₀'s levels": 25.8}], "agreement": {"BEB on G₀W₀'s levels against BEB on Hartree–Fock's levels": {"on_each_member's_sign": {"agree": 5, "disagree": 0}, "on_each_pair's_order": {"agree": 10, "disagree": 0}, "mean_difference": 2.39, "mean_absolute_difference_as_percent_of_the_mean_size": 15.5, "mean_absolute_difference_in_changes_between_members_as_percent_of_their_mean_size": 21.1}}}, {"quantity": "the mean static electronic polarisability, in Å³", "methods_and_checks": ["ωB97M-V without its VV10 term, in PySCF, with all electrons in x2c-TZVPPall and diffuse functions. The polarisability is the electronic part alone, from the dipole in small static fields. The check that follows covers only the members that are marked as within it. On 16 measured polarisabilities (of hydrides, halides, three metallocenes and OsO4), ωB97M-V is off by a mean of 0.31 Å³ (3.6%), which passes the limit of 6% that was set beforehand, as do its trends."], "members": [{"member": "WCl", "ωB97M-V": 10.5}, {"member": "WClBr", "note": "The triplet of WClBr lies too close to its quintet to be sure of its spin.", "ωB97M-V": 12.1}, {"member": "WClBr2", "ωB97M-V": 14.7}, {"member": "WClBr3", "ωB97M-V": 18.9}, {"member": "WClBr4", "ωB97M-V": 22.9}]}]}